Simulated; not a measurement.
{"formula": "Ni(SO4)2", "space_group": "R3", "property": "band gap and magnetic moments under pressure", "method": {"name": "r²SCAN+U (U = 2.4 eV on Ni), from cells of slightly less and more volume with the shape and atoms relaxed, at 0 K", "program": "dft", "known_error": "In our tests of r²SCAN on nine mostly stiff crystals without moments, the gap's dE/d ln V was on average 1.0 eV from the measured one and its dE/dP 7 meV per GPa, though a soft crystal's error per GPa can be many times that, and those tests say nothing of a magnet's slopes."}, "notes": ["The remaining notes are on the crystal's structure and ground state.", "In our tests on oxides, the gap in r²SCAN with a U missed measured ones by 0.5 eV on average, and was about as often too wide as too narrow.", "r²SCAN+U can choose the wrong magnetic order, or give one to a crystal that really has none."], "values": {"gap_slope_with_pressure_meV_per_GPa": -169, "gap_slope_with_log_volume_eV": 3.62, "least_direct_gap_slope_with_log_volume_eV": 3.52, "log_moment_slope_with_log_volume": 0.08, "hydrostatic_bulk_modulus_GPa": 21.4}, "structure": {"cell": {"a": 8.414, "c": 22.317}, "sites": [["Ni", "3a", 0, 0, 0], ["Ni", "3a", 0, 0, 0.2063], ["Ni", "3a", 0, 0, 0.4924], ["S", "9b", 0.0073, 0.7102, 0.597], ["S", "9b", 0.019, 0.2945, 0.0986], ["O", "9b", 0.0077, 0.799, 0.5413], ["O", "9b", 0.0313, 0.2056, 0.4368], ["O", "9b", 0.0884, 0.2282, 0.0507], ["O", "9b", 0.1029, 0.2555, 0.7585], ["O", "9b", 0.1265, 0.47, 0.8243], ["O", "9b", 0.1589, 0.7032, 0.9273], ["O", "9b", 0.1688, 0.7451, 0.3142], ["O", "9b", 0.1917, 0.7492, 0.612]], "relaxed_in": "r²SCAN+U (U = 2.4 eV on Ni)", "starting_structure": "a calculated one from the Materials Project"}, "ground_state": {"method": "r²SCAN+U", "program": "dft", "energy_above_hull_meV_per_atom": 167, "band_gap_eV": 0.29, "magnetic_order": "ferrimagnetic"}, "notes_on_the_results": {"notes": ["With 1% less and more volume (steps of 0.01 in ln V), and the shape and atoms relaxed, in the same magnetic order, the pressure changes by +0.22 and −0.21 GPa, which is a bulk modulus of 21.4 GPa. Each 1% of volume changes a by 0.35% and c by 0.30%.", "The r²SCAN+U gap changes by −36 meV when squeezed and by +37 meV when stretched, so dE/d ln V is 3.62 eV and dE/dP is −168.9 meV per GPa.", "The least direct gap changes by −35 meV when squeezed and by +35 meV when stretched, so its dE/d ln V is 3.52 eV and its dE/dP is −164.0 meV per GPa.", "The integral of the spin density's size, which is 0.38 μB per atom, changes by −0.09% when squeezed and by +0.08% when stretched, so d ln m/d ln V is 0.08. The net moment doesn't change."]}, "run_times": {"this_property": ["r²SCAN+U relaxation in a fixed cell, 5 runs (33 atoms, 98 k-points, spin-polarised): from 69 s (2 steps) to 4.1 min (8 steps) on 16 vCPUs (Intel Xeon), summing to 11 min.", "r²SCAN+U single point with band energies, 3 runs (33 atoms, 98 k-points, bands at 71 k-points, spin-polarised): 1.8 to 2.2 min each on 16 vCPUs (Intel Xeon), summing to 6.0 min.", "Together these used 4.6 vCPU-hours."]}}